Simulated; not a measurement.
{"formula": "Ag4Au8Si", "space_group": "Pmm2", "property": "Mössbauer parameters", "of": {"nucleus": "197Au"}, "method": {"name": "r²SCAN", "program": "dft", "known_error": "Those of linear gold(I) were 11 to 38% too small, and those of square-planar gold(III) up to 1.9 mm/s off, most of all where the measured one is near zero."}, "notes": ["Spin–orbit coupling is left out, which can move the gradients at and beside Au. In our tests it moved some heavy elements' by next to nothing, and Bi's in Bi₂Se₃ by over half.", "The line was fitted to shifts from −1.47 to +2.45 mm/s, so one outside that range may be further off."], "caution": "Some of these results are doubtful; see the notes after them.", "structure": {"cell": {"a": 4.086, "b": 4.099, "c": 14.14}, "sites": [["Ag", "1a", 0, 0, 0], ["Ag", "1b", 0, 0.5, 0.4411], ["Ag", "1c", 0.5, 0, 0.1473], ["Ag", "1d", 0.5, 0.5, 0.593], ["Au", "1a", 0, 0, 0.2946], ["Au", "1a", 0, 0, 0.5841], ["Au", "1b", 0, 0.5, 0.1461], ["Au", "1b", 0, 0.5, 0.8465], ["Au", "1c", 0.5, 0, 0.4422], ["Au", "1c", 0.5, 0, 0.8461], ["Au", "1d", 0.5, 0.5, 0.002], ["Au", "1d", 0.5, 0.5, 0.293], ["Si", "1a", 0, 0, 0.7484]], "relaxed_in": "r²SCAN", "starting_structure": "a calculated one from the Alexandria database"}, "values": {"sites": {"Au1": {"isomer_shift_mm_per_s": null, "quadrupole_splitting_mm_per_s": 0.27}, "Au2": {"isomer_shift_mm_per_s": null, "quadrupole_splitting_mm_per_s": -1.74, "Vzz_1e21_V_per_m2": -16.0, "asymmetry": 0.41, "Vzz_axis": "along c (towards a neighbouring Si)"}, "Au3": {"isomer_shift_mm_per_s": null, "quadrupole_splitting_mm_per_s": 0.52, "Vzz_1e21_V_per_m2": 4.61, "asymmetry": 0.65, "Vzz_axis": "along b"}, "Au4": {"isomer_shift_mm_per_s": null, "quadrupole_splitting_mm_per_s": 0.67, "Vzz_1e21_V_per_m2": 5.88, "asymmetry": 0.71, "Vzz_axis": "along c"}, "Au5": {"isomer_shift_mm_per_s": null, "quadrupole_splitting_mm_per_s": 0.55, "Vzz_1e21_V_per_m2": 5.03, "asymmetry": 0.41, "Vzz_axis": "along b"}, "Au6": {"isomer_shift_mm_per_s": null, "quadrupole_splitting_mm_per_s": 0.75, "Vzz_1e21_V_per_m2": 6.46, "asymmetry": 0.78, "Vzz_axis": "along c"}, "Au7": {"isomer_shift_mm_per_s": null, "quadrupole_splitting_mm_per_s": 0.32, "Vzz_1e21_V_per_m2": 2.88, "asymmetry": 0.6, "Vzz_axis": "along b"}, "Au8": {"isomer_shift_mm_per_s": null, "quadrupole_splitting_mm_per_s": 0.37}}}, "ground_state": {"method": "r²SCAN", "program": "dft", "energy_above_hull_meV_per_atom": 51, "magnetic_order": "none"}, "notes_on_the_results": {"notes": ["The parameters are for atoms at rest. Velocities are for the γ ray of 77.3 keV. The splitting has the sign of eQVzz, for the ground level's tabulated quadrupole moment Q of +547 mb (Stone, IAEA, INDC(NDS)-0833, 2021). A site's number counts its element's sites in the structure's order.", "At Au1 the isomer shift comes out as −0.22 mm/s.", "At Au1, a coarser mesh of k-points changes the quadrupole splitting by 0.09 mm/s.", "So its gradient, in 10²¹ V/m², isn't given as a value: Vzz = +2.48 along c and η = 0.30.", "At Au2 the isomer shift comes out as +3.13 mm/s.", "At Au3 the isomer shift comes out as +0.18 mm/s.", "At Au3, a coarser mesh of k-points changes the quadrupole splitting by 0.04 mm/s.", "At Au4 the isomer shift comes out as +2.29 mm/s.", "At Au4, a coarser mesh of k-points changes the quadrupole splitting by 0.05 mm/s.", "At Au5 the isomer shift comes out as +0.42 mm/s.", "At Au5, a coarser mesh of k-points changes the quadrupole splitting by 0.06 mm/s.", "At Au6 the isomer shift comes out as +2.27 mm/s.", "At Au6, a coarser mesh of k-points changes the quadrupole splitting by 0.05 mm/s.", "At Au7 the isomer shift comes out as +0.40 mm/s.", "At Au7, a coarser mesh of k-points changes the quadrupole splitting by 0.03 mm/s.", "At Au8 the isomer shift comes out as −0.01 mm/s.", "At Au8, a coarser mesh of k-points changes the quadrupole splitting by 0.12 mm/s.", "So its gradient, in 10²¹ V/m², isn't given as a value: Vzz = +3.41 along c and η = 0.42.", "By Löwdin's projections in the DFT code, Au2's d orbitals hold 9.70 electrons, and dxy + dx²−y² − (dxz + dyz)/2 − dz² is +0.12, with z along the axis of Vzz; Au4's d orbitals hold 9.66 electrons, and dxy + dx²−y² − (dxz + dyz)/2 − dz² is 0.00, with z along the axis of Vzz; Au6's d orbitals hold 9.66 electrons, and dxy + dx²−y² − (dxz + dyz)/2 − dz² is 0.00, with z along the axis of Vzz. These counts move charge from anions to cations, so they compare only between sites with like neighbours, and to about 0.03 electron. A positive imbalance makes Vzz more positive, but uneven p orbitals, which aren't counted, often outweigh it.", "The isomer shift is against a source in Pt, from the density at the nucleus by a straight line that is fitted to the measured shifts of 12 sites. It misses those by nearly a fifth of their range, so the shift isn't given as a value."]}, "run_times": {"this_property": ["r²SCAN single point with electric field gradients (13 atoms, 832 k-points): 4.0 min on 4 vCPUs (Intel Xeon).", "r²SCAN single point with electric field gradients on a coarser k-mesh as a check (13 atoms, 420 k-points): 55 s on 4 vCPUs (Intel Xeon).", "r²SCAN single point (13 atoms, 420 k-points): 52 s on 16 vCPUs (Intel Xeon).", "Together these used 33 vCPU-minutes."]}}